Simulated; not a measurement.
{"guest": "N", "face": "NiAl(100)", "about": "N on the face and between the atoms under it. That bears on whether it gathers at the face of a growing film of NiAl, or is buried in it. The face was cut from the crystal with a = 2.88 Å, with Al outermost.", "coverage": "3 N atoms in the cell, or 4.5 on each nm². One goes under the face while the others stay on their sites.", "method": "Plane-wave PAW DFT in VASP 6.6.1, with its usual datasets at 450 eV. rev-vdW-DF2 made the structures, from the proposals of the learned potential PET-MAD. RPBE, BEEF-vdW and r²SCAN+rVV10 are single points on those, with all lengths scaled to each one's own lattice. The face is an ideal one, in a small cell with no other defect, and energies are electronic unless they say otherwise. The slab is Al40Ni32, 11.5 Å thick with its lowest 24 atoms held, in a cell of 0.66 nm² by 25 Å. Its k-mesh is 3×3 for structures and 4×4 shifted for energies, which are extrapolated from a Gaussian smearing of 0.2 eV, and have a dipole correction. The slab's runs have no spin, and each state was tested for a magnet from one start in rev-vdW-DF2. Against rev-vdW-DF2's, lengths are +1.3% in RPBE, +0.7% in BEEF-vdW, -0.7% in r²SCAN+rVV10. A depth is measured from the surface that a ball of radius 4 Å traces as it rolls over the film's nuclei. An atom is on the face where that is negative, shallow down to 2.15 Å, and deep from there to 4.3 Å.", "search": "PET-MAD relaxed 64 layers on the lone atom's sites, and DFT 2 of them. The layer is the lowest whose atoms all stay apart and on the face. It was then lowered by 1 move of a single atom to a better site on the face. The atom that goes under is PET-MAD's most weakly bound, among those whose removal moves no other by over 0.9 Å, if there are any. PET-MAD relaxed 309 starts of that atom, on the face and under it, and found 33 minima that leave the other atoms on their sites. DFT relaxed the lowest few of each zone, and also started in up to three shallow holes where PET-MAD has no minimum. A zone's state is the lowest that ended there. Any structure in which whole planes of the film had slid was set aside, even if lower, since these values are for the unfaulted film. PET-MAD then tried 0 bands between near minima, and 0 pushes of the atom. A top is the highest saddle that DFT converged on the lowest route that was found between two states, and was followed down on both sides. A route may begin at any site on the face whose depth is less than −0.8 Å, since moves along the face are taken to be easier. A lower state or route may exist, and a hop this near the face needn't have the bulk's barrier. Last, as a test, each buried state with a film atom over 0.6 Å off its clean site was shaken at random, by about 0.08 Å an atom, and relaxed again. One such shake can miss an unstable state.", "known_errors": ["Our check against measurements, mostly quoted ones, had only lone atoms in pure metals, with no halogen and only two on a lattice site. It added the interstitials' zero-point energies. For the deepest H's energy against the enthalpy of solution in the bulk, in 14 cases (H), rev-vdW-DF2 was off by a mean 0.11 eV (24% of their mean size), and by 21% in the changes between them, which met our mark. The first figure is 42% in RPBE, 52% in BEEF-vdW and 23% in r²SCAN+rVV10. For the face's state against the deepest, beside the enthalpy of segregation, in 15 cases (C, S, Si and H), rev-vdW-DF2 was off by a mean 0.29 eV (23% of their mean size), and by 56% in the changes between them, which missed our mark. The first figure is 25% in RPBE, 25% in BEEF-vdW and 30% in r²SCAN+rVV10. Those on a lattice site were off by 0.70 eV (50%) and 0.75 eV (79%), against measurements that we had marked beforehand as weak.", "For the barriers against measured ones, most of which are of diffusion in the bulk and were set beside the inner hop's, in 15 cases (C, H, N and O), rev-vdW-DF2 was off by a mean 0.24 eV (18% of their mean size), and by 34% in the changes between them, which missed our mark. The first figure is 17% in RPBE, 19% in BEEF-vdW and 19% in r²SCAN+rVV10.", "In random samples, the differences between a case's states and tops moved by a mean 0.01 eV (1% of their mean size) and at most 0.10 eV, in 174 cases, with two more k-points each way in rev-vdW-DF2. Lone atoms' formation energies then moved by a mean 0.01 eV (1% of their mean size) and at most 0.14 eV, in 171 cases. The Bader charges' grid wasn't tested.", "Our DFT code, a second code with its own datasets, differed on the energies between states and tops by a mean 0.02 eV (1% of their mean size) and at most 0.14 eV, in 122 cases, and in r²SCAN+rVV10 by a mean 0.02 eV (1% of their mean size) and at most 0.15 eV, in 122 cases. It didn't repeat the formation energies.", "On lattice sites, a larger slab moved those differences in rev-vdW-DF2 by a mean 0.11 eV (13% of their mean size) and at most 0.53 eV, in 18 cases, and the formation energies by a mean 0.09 eV (5% of their mean size) and at most 0.59 eV, in 20 cases.", "Between the atoms, a larger slab moved those differences in rev-vdW-DF2 by a mean 0.08 eV (4% of their mean size) and at most 0.37 eV, in 9 cases, and the formation energies by a mean 0.05 eV (4% of their mean size) and at most 0.20 eV, in 9 cases.", "With three times the starts, on the same potential, 1 of 119 states and 1 of 15 tops were new or over 0.05 eV lower."], "states": {"on the face": {"mean_formation_energy_eV": {"from": "NH3 less 3/2 H2, in the gas", "rev-vdW-DF2": -0.54, "RPBE": -0.05, "BEEF-vdW": -0.37, "r²SCAN+rVV10": -0.58, "range": "0.53 eV, 138% of their mean size", "signs": "agree"}, "in_rev-vdW-DF2": {"depth_Å": -1.0, "height_over_the_clean_face's_outermost_atoms_Å": 0.59, "nearest_neighbours_Å": {"Al": [1.98, 1.98, 2.02, 2.03], "Ni": [2.17]}, "nearest_other_guest_Å": 2.88, "bader_charge_e": -2.24, "largest_move_of_a_film_atom_Å": 0.29, "strain_energy_of_the_film_without_its_guests_on_the_structures_mesh_eV": 0.36, "wavenumbers_cm-1": "356 398 479", "it_and_its_neighbours_Å": "N 0.00 0.00 0.59; Al -1.90 -0.01 0.05; Al 0.02 1.91 0.06; Al 0.10 -1.96 0.11; Al 1.96 -0.10 0.11; Ni 0.02 -0.02 -1.57; N 4.07 -4.07 0.59; N 2.04 -2.03 0.52"}}, "shallow": {"energy_over_that_on_the_face_eV": {"rev-vdW-DF2": 1.69, "RPBE": 1.87, "BEEF-vdW": 1.89, "r²SCAN+rVV10": 2.09, "range": "0.40 eV, 21% of their mean size", "signs": "agree"}, "in_rev-vdW-DF2": {"depth_Å": 0.95, "height_over_the_clean_face's_outermost_atoms_Å": -0.76, "nearest_neighbours_Å": {"Al": [1.87, 1.95, 2.03], "Ni": [1.98, 1.98]}, "nearest_other_guest_Å": 3.03, "bader_charge_e": -2.03, "largest_move_of_a_film_atom_Å": 0.84, "strain_energy_of_the_film_without_its_guests_on_the_structures_mesh_eV": 1.32, "wavenumbers_cm-1": "387 492 576", "it_and_its_neighbours_Å": "N 0.00 0.00 -0.76; Al -0.71 -0.70 0.82; Al 1.23 1.23 0.13; Ni 1.69 -0.83 -1.36; Ni -0.83 1.69 -1.36; Al -0.54 -0.54 -2.64; N -0.57 -2.65 0.59; N -2.65 -0.58 0.59"}}, "deep": {"energy_over_that_on_the_face_eV": {"rev-vdW-DF2": 2.34, "RPBE": 2.43, "BEEF-vdW": 2.55, "r²SCAN+rVV10": 2.74, "range": "0.40 eV, 16% of their mean size", "signs": "agree"}, "in_rev-vdW-DF2": {"depth_Å": 3.8, "height_over_the_clean_face's_outermost_atoms_Å": -4.12, "nearest_neighbours_Å": {"Ni": [1.9, 1.9], "Al": [1.93, 1.93, 2.04, 2.04]}, "nearest_other_guest_Å": 5.66, "bader_charge_e": -2.17, "largest_move_of_a_film_atom_Å": 0.45, "strain_energy_of_the_film_without_its_guests_on_the_structures_mesh_eV": 1.33, "wavenumbers_cm-1": "437 459 646", "it_and_its_neighbours_Å": "N 0.00 0.00 -4.12; Ni -1.30 1.37 -4.30; Ni 1.30 -1.37 -4.30; Al -0.93 -1.04 -2.79; Al 0.93 1.04 -2.79; Al 0.99 0.97 -5.62; Al -0.99 -0.97 -5.62; N -2.99 -0.97 0.59; N 3.00 0.97 0.59"}}}, "barriers": {"rates": "By transition-state theory for one atom, at kT/h over the highest in free energy of the top and the two states, with no tunnelling or count of equivalent paths. Only that atom vibrates, harmonically and as in rev-vdW-DF2, with modes under 50 cm⁻¹ raised to that. At a top it has the two modes across its own motion.", "°C": [200, 300, 400], "from the face to the shallow state": {"route": "PET-MAD had no route, so DFT searched from the straight line between the buried state and a near site on the face.", "inward": {"barrier_eV": {"rev-vdW-DF2": 1.71, "RPBE": 1.89, "BEEF-vdW": 1.9, "r²SCAN+rVV10": 2.12, "range": "0.41 eV, 22% of their mean size"}, "rev-vdW-DF2_zero_point_change_to_the_top_eV": -0.01, "rev-vdW-DF2_prefactor_at_300_°C_per_s": "5.6e+12", "log10_rate_constant_per_s": {"rev-vdW-DF2": [-5.4, -2.2, 0.0], "RPBE": [-7.3, -3.8, -1.3], "BEEF-vdW": [-7.4, -3.9, -1.4], "r²SCAN+rVV10": [-9.8, -5.9, -3.1], "range": [4.4, 3.7, 3.1]}}, "outward": {"barrier_eV": {"rev-vdW-DF2": 0.02, "RPBE": 0.02, "BEEF-vdW": 0.01, "r²SCAN+rVV10": 0.03, "range": "0.02 eV, of values near zero"}, "rev-vdW-DF2_zero_point_change_to_the_top_eV": -0.02, "rev-vdW-DF2_prefactor_at_300_°C_per_s": "7.2e+12", "log10_rate_constant_per_s": {"rev-vdW-DF2": [12.8, 12.9, 12.9], "RPBE": [12.9, 12.9, 12.9], "BEEF-vdW": [13.0, 13.0, 13.0], "r²SCAN+rVV10": [12.7, 12.8, 12.8], "range": [0.3, 0.2, 0.2]}}, "top_in_rev-vdW-DF2": {"depth_Å": 0.71, "height_over_the_clean_face's_outermost_atoms_Å": -0.55, "nearest_neighbours_Å": {"Al": [1.84, 1.89, 2.25], "Ni": [1.98, 1.98]}, "nearest_other_guest_Å": 3.06, "bader_charge_e": -1.96, "largest_move_of_a_film_atom_Å": 0.87, "strain_energy_of_the_film_without_its_guests_on_the_structures_mesh_eV": 1.29, "wavenumbers_cm-1": "470 644", "it_and_its_neighbours_Å": "N 0.00 0.00 -0.55; Al -0.84 -0.85 0.84; Al 1.25 1.25 0.13; Ni 1.56 -0.89 -1.37; Ni -0.89 1.56 -1.37; Al -0.61 -0.61 -2.63; N -0.67 -2.75 0.60; N -2.75 -0.67 0.60"}, "minima_on_its_two_sides_in_rev-vdW-DF2": {"outer": {"is": "on the face", "depth_Å": -0.48, "eV_against_the_top_on_the_structures_mesh": -0.7}, "inner": {"is": "shallow", "depth_Å": 0.96, "eV_against_the_top_on_the_structures_mesh": -0.02}}}, "from the shallow state to the deep state": "Unknown, which doesn't show that it's high. The search with the potential found no route."}, "doubts": ["Some of these results are doubtful; see the notes after them."], "notes_on_the_results": {"doubts": ["The clean slab may be a magnet, as its test with spin gave no usable energy."]}, "run_times": ["rev-vdW-DF2 single points on a crystal at several volumes in VASP (2 atoms): 381 s on 16 vCPUs (AMD EPYC).", "RPBE single points on a crystal at several volumes in VASP (2 atoms): 28 s on 16 vCPUs (AMD EPYC).", "BEEF-vdW single points on a crystal at several volumes in VASP (2 atoms): 385 s on 16 vCPUs (AMD EPYC).", "r²SCAN+rVV10 single points on a crystal at several volumes in VASP (2 atoms): 86 s on 16 vCPUs (AMD EPYC).", "a search with the learned potential PET-MAD, 9 runs (72 to 75 atoms): 17 to 424 s each on 16 vCPUs (AMD EPYC, Intel Xeon).", "rev-vdW-DF2 relaxation of a slab in VASP, with the learned potential PET-MAD choosing the steps, 20 runs (72 to 75 atoms): 341 to 1,457 s each on 16 vCPUs (AMD EPYC, Intel Xeon).", "rev-vdW-DF2 single point on a slab in VASP, with Bader's charges by critic2, 8 runs (72 to 75 atoms): 389 to 766 s each on 16 vCPUs (AMD EPYC, Intel Xeon).", "RPBE, BEEF-vdW and r²SCAN+rVV10 single points on a slab in VASP, 5 runs (72 to 75 atoms): 1,972 to 2,567 s each on 16 vCPUs (AMD EPYC, Intel Xeon).", "rev-vdW-DF2 test for spin in VASP (72 atoms): 5,121 s on 16 vCPUs (AMD EPYC).", "rev-vdW-DF2 test for spin, force constants of a guest, and single point without it in VASP, 4 runs (75 atoms): 1,811 to 2,819 s each on 16 vCPUs (AMD EPYC, Intel Xeon).", "rev-vdW-DF2 band between two minima in VASP, with the learned potential PET-MAD choosing the steps (75 atoms): 5,820 s on 32 vCPUs (Intel Xeon).", "rev-vdW-DF2 relaxation of a molecule, and its single points in four functionals, in VASP, 2 runs (2 to 4 atoms): 132 to 197 s each on 16 vCPUs (AMD EPYC, Intel Xeon)."]}